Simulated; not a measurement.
{"formula": "Fe2Pd3Au", "space_group": "P4/mmm", "property": "surface energy and work function", "of": {"face": "(0 0 1)", "terminations": ["Pd, with Fe at 1.76 Å beneath it as cut", "Au, with Pd at 2.13 Å beneath it as cut"]}, "method": {"name": "r²SCAN on a slab", "program": "dft", "known_error": "In our r²SCAN tests on four faces of Fe and Ni, work functions were 0.25 to 1.0 eV too low, and Fe's mean surface energy matched measurement; other magnets' are untested."}, "notes": ["The slab was started in the crystal's magnetic order, and no other was tried at the face.", "The surface stress is rough: in our test on one face of a metal, it went from 0.8 to 1.9 N/m with the mesh and the thickness.", "The moments are sizes, for each element's outermost atoms, however deep those lie. Each is within a sphere whose radius is about 0.4 of its atom's shortest bond, so a change in that bond at the face changes the value by that alone.", "The cut breaks 52.4 Pd–Au (2.89 Å) bonds per nm², for the two new faces together.", "The slab's two sides differ, so its energy and stress are their means, and any pair of numbers is in the order of the terminations.", "The slab is bare and stoichiometric. A learned potential (PET-OMat) chose its cut and starting positions, from which r²SCAN relaxed it, with its middle held. A reconstruction may have been missed, and no other thickness was tried.", "The values leave out spin–orbit coupling.", "The remaining notes are on the crystal's structure and ground state.", "r²SCAN puts the magnetic metals Cr, Fe and Co too low in energy beside many of their compounds, so one that has been made can seem unstable, most of all where that element is among its competing phases.", "r²SCAN can give a metal moments that are too large, or that the real one lacks, and can choose the wrong order."], "structure": {"cell": {"a": 2.763, "c": 11.444}, "sites": [["Fe", "2g", 0, 0, 0.1596], ["Pd", "1c", 0.5, 0.5, 0], ["Pd", "2h", 0.5, 0.5, 0.3135], ["Au", "1b", 0, 0, 0.5]], "relaxed_in": "r²SCAN", "starting_structure": "a calculated one from the Alexandria database", "slab": {"atoms": 6, "thickness_A": 11.4, "surface_cell": {"a": 2.76, "b": 2.76, "gamma": 90.0}}}, "values": {"mean_surface_energy_J_per_m2": 1.23, "work_function_eV": [4.65, 5.22], "mean_tensile_surface_stress_averaged_over_directions_N_per_m": 2.2, "outer_atoms_move_out_from_slab_middle_A": [{"Pd": -0.01}, {"Au": -0.01}], "moment_within_spheres_of_topmost_atoms_μB": [{"Fe": 3.35, "Pd": 0.34}, {"Fe": 3.33, "Pd": 0.29}], "their_moment_within_spheres_in_the_crystal_μB": [{"Fe": 3.32, "Pd": 0.27}, {"Fe": 3.32, "Pd": 0.27}]}, "ground_state": {"method": "r²SCAN", "program": "dft", "energy_above_hull_meV_per_atom": 18, "magnetic_order": "ferromagnetic"}, "run_times": {"this_property": ["The learned potential PET-OMat, first guess at the structure, which DFT may not use (6 atoms): 8 s on 4 vCPUs (AMD EPYC).", "The learned potential PET-OMat, screening and relaxations of candidate slabs, 3 runs (at most 96 atoms): from 31 s (1 face) to 3.3 min (14 faces) on 16 vCPUs (AMD EPYC), summing to 4.8 min.", "r²SCAN relaxation in a fixed cell, 5 runs (spin-polarised, cell with vacuum): from 9 s (6 atoms, 196 k-points, 4 steps) to 3.5 min (48 atoms, 28 k-points, 7 steps) on 16 vCPUs (AMD EPYC), summing to 8.2 min.", "r²SCAN single point (6 atoms, 400 k-points, spin-polarised, cell with vacuum): 70 s on 4 vCPUs (Intel Xeon).", "r²SCAN single point, 8 runs (spin-polarised): from 15 s (6 atoms, 2,400 k-points) to 3.8 min (48 atoms, 60 k-points, cell with vacuum) on 16 vCPUs, summing to 11 min.", "Together these used 6.6 vCPU-hours.", "These runs were for 5 cuts of its faces together."]}}